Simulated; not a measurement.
{"formula": "Co2PdTa4Se12", "space_group": "C2/m", "property": "vacancy", "of": {"defect": "Pd vacancy", "charge": 0}, "method": {"name": "r²SCAN+rVV10 supercell, relaxed in a fixed cell", "program": "dft", "known_error": "In 25 pure metals the vacancy's energy was 0.3 eV from the measured one on average and up to 1.1 eV off; no alloy or metallic compound was checked, and of magnetic compounds only two oxides, whose O vacancies were 0.3 and 0.9 eV too high."}, "notes": ["It is in a supercell of 95 atoms that repeats every 10.8 Å.", "In the compound the chemical potential of Pd is at most its element's, and wherever it is lower, the vacancy costs less by as much.", "The values leave out spin–orbit coupling."], "caution": "The crystal's structure or ground state is in some doubt; see the notes after the results.", "values": {"formation_energy_with_its_atom_put_in_its_element_eV": 2.46, "the_same_with_no_atom_moved_eV": 2.74, "element_as": "fcc Pd (space group Fm-3m, ferromagnetic in r²SCAN+rVV10, unlike the real metal; the moments lower that metal by about 10 meV per Pd atom)", "change_of_net_moment_muB": 0.0}, "structure": {"cell": {"a": 13.116, "b": 3.411, "c": 19.249, "beta": 109.3}, "sites": [["Co", "4i", 0.2317, 0, 0.2838], ["Pd", "2a", 0, 0, 0], ["Ta", "4i", 0.2543, 0, 0.5942], ["Ta", "4i", 0.3744, 0, 0.8489], ["Se", "4i", 0.0324, 0, 0.8821], ["Se", "4i", 0.1312, 0, 0.4505], ["Se", "4i", 0.1928, 0, 0.0742], ["Se", "4i", 0.1834, 0, 0.7631], ["Se", "4i", 0.3813, 0, 0.3942], ["Se", "4i", 0.399, 0, 0.719]], "relaxed_in": "r²SCAN+rVV10", "starting_structure": "a calculated one from the Materials Project"}, "ground_state": {"method": "r²SCAN+rVV10", "program": "dft", "energy_above_hull_meV_per_atom": 0, "magnetic_order": "none"}, "notes_on_the_results": {"notes": ["Relaxing moves the nearest atoms: 4 Se by between 0.63 Å inwards and 0.12 Å outwards. The only distance that shortens by 0.4 Å or more, to under 3.6 Å, is Se–Se, from 3.33 to 2.41 Å.", "A learned potential (PET-OMat) gave DFT its first guess. It also pushed the atoms around this vacancy to look for other minima, and the lowest that it reached in that way led DFT to the form that counts. Such a search can miss a still lower one. Also relaxed: the same site from its first guess, 0.11 eV higher (its largest move is Se's 0.18 Å).", "The remaining notes are on the crystal's structure and ground state.", "The ground state's bands, in r²SCAN+rVV10, touch or overlap only slightly, and that functional can close a real gap."]}, "run_times": {"this_property": ["The learned potential PET-OMat, relaxations of a supercell with a vacancy (94 atoms, 1 defect position): 52 s on 16 vCPUs (AMD EPYC).", "r²SCAN+rVV10 relaxation in a fixed cell (94 atoms, 9 k-points, 6 steps): 7 s on one H100 GPU.", "r²SCAN+rVV10 relaxation in a fixed cell, 2 runs (9 k-points): 65 s (95 atoms, 5 steps) and 3.6 min (94 atoms, 6 steps) on 16 vCPUs.", "r²SCAN+rVV10 single point, 7 runs: from 40 s (94 atoms, 9 k-points) to 10 min (94 atoms, 75 k-points) on 16 vCPUs, summing to 21 min.", "r²SCAN+rVV10 single point (19 atoms, 45 k-points): 17 s on 4 vCPUs (AMD EPYC 9R45).", "r²SCAN+rVV10 single point (94 atoms, 75 k-points): 9 s on one H100 GPU.", "Together these used 7.2 vCPU-hours and 16 s of an H100.", "Its runs, timed or not, include those on the perfect crystal, but not any shared ones behind its element's energy."]}}